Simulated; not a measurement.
{"material": "amorphous Al₂O₃", "defect": "Ti in place of Al", "method": "These results are calculated by density functional theory, in the hybrid HSE06 unless a key names another functional. The film is modelled by 6 periodic cells, with no surface, which were chosen from 8 for a low energy and a wide gap. First the learned potential PET-MAD-S 1.6 quenched them from the melt at about 60 K/ps, with springs to keep hot anions from pairing. r²SCAN then aged each by keeping whichever of over 100 local disturbances lowered it, and r²SCAN+rVV10 relaxed it to zero stress. Plain r²SCAN then relaxed its atoms once more. Each site is a random Al atom of a cell. The film only relaxes about the defect, and isn't melted or annealed with it, so an impurity that was there during growth may be bonded otherwise. Our plane-wave PAW DFT code relaxed each charge at fixed volume and spin, first in r²SCAN (500 eV) from distorted starts and from the neighbouring charges' structures, and then in HSE06 (450 eV) from the best of those, at the k-point (¼, ¼, ¼), with Γ too for the band edges. Spin–orbit coupling and zero-point motion are left out. Charged cells have Kumagai and Oba's correction, and vertical levels that of Gake et al., both in our own code, with the film's dielectric constants from perturbation theory in r²SCAN, at Γ in one to three of its cells.", "known_error": "In our tests, mostly on vacancies, H and main-group guests in oxides and nitrides, a site's thermodynamic level in HSE06 moved by 0.05 eV in VASP at the same structures (root mean square), by 0.2 in a cell four times as large, and by 0.2 with 60% more starts, which moved a mean of six sites by 0.1. Most hardly moved, and a few by 1 eV or more. Those starts moved HSE06's vertical levels by 0.4 eV, and formation energies in both HSE06 and r²SCAN by 0.2, apart from two sites in Si₃N₄. Where we compared them, HSE06's gaps of such cells lay from about 1.5 eV under measured ones (SiO₂ and AlN) to about 1 over (Nb₂O₅), so whether a level near an edge is in a real film's gap isn't settled.", "check_against_measurements": "In HSE06, eleven vertical levels in amorphous oxides were 0.9 eV from measured absorption, photoemission and detrapping energies (root mean square), which misses our bar of 0.6, though an absorption also has the attraction that these leave out. The error in a change was 1.2 eV, against 2.1 for predicting none. HSE06's thermodynamic levels in two silicate glasses failed against redox potentials in melts: under 80% of pairs were in order, and changes were worse than predicting none. A melt compensates each charge and these cells don't, and the errors follow the defect's charge, by about 1 eV for each unit.", "definitions": "A level is the Fermi level at which two relaxed charges are equal in energy, whatever barrier lies between them. A vertical level keeps the atoms of its first charge, and has no attraction between electron and hole. Each method's edges are its own highest filled and lowest empty levels of the same cell with nothing added. They can be tail states, and they and the film's own traps can lie on the miscoordinated atoms that a fast quench leaves. U is the level at which a charge gains an electron less that at which it loses one. It is given only at sites where every carrier is on or beside the defect, and the spin on the Ti changes in both steps with no bond between anions made or broken, so its mean needn't be the difference of the mean levels. A carrier counts as spread if under about half of it lies in a sphere of 15 atoms' volume. So small a cell can't hold a shallow, hydrogen-like state. A state with no unpaired electron is spin-restricted. Each method has its own state of each charge, which is the lowest that it found, except that one with a spread carrier has to be 0.7 eV lower to count, and one with a carrier trapped elsewhere 0.5 eV. Charges that weren't tried can be lower, as the film itself can trap further carriers. A bond is any contact within 0.45 Å of the covalent radii's sum that no third atom bridges at over 80°. Formation energies have the Fermi level at the method's own valence edge, and exchange atoms with ω-Ti and fcc Al. They leave out what the glass itself gained, where undoing the defect shows a gain. If the Ti held all the change, its formal valence would be the charge plus 3. An atom's spin or share is that in its Voronoi cell.", "charges_tried": ["+1", "0", "−1"], "site": "3 of 6", "place_angstrom": [10.06, 8.43, 10.14], "bonds_of_the_Al_that_was_there_in_r2scan": "O at 1.74, O at 1.76, O at 1.77, O at 1.77 Å", "the_host_cells_atoms_by_number_of_bonds_in_r2scan": {"Al": {"4": 24, "5": 19, "6": 1}, "O": {"2": 4, "3": 59, "4": 3}}, "structure_before_relaxing_made_from_the_r2scan_host": {"lattice_angstrom": [[10.36, -0.039, 0.271], [-0.034, 10.699, -0.003], [0.277, 0.0, 10.578]], "positions_angstrom": {"Al1": [6.64, 3.49, 2.89], "Al2": [4.87, 0.6, 7.61], "Al3": [2.27, 4.06, 1.76], "Al4": [3.29, 3.56, 9.6], "Al5": [0.26, 8.84, 6.88], "Al6": [3.86, 2.22, 3.16], "Al7": [3.17, 7.87, 3.93], "Al8": [5.97, -0.2, 2.23], "Al9": [8.07, 2.17, 9.55], "Al10": [4.71, -0.04, 4.65], "Al11": [8.14, 10.13, 8.16], "Al12": [0.46, 6.26, 5.13], "Al13": [3.46, 5.35, 4.43], "Al14": [5.37, 5.02, 0.51], "Al15": [1.55, 4.8, 7.58], "Al16": [7.13, 4.72, 5.48], "Al17": [10.1, 0.79, 10.67], "Al18": [1.89, 7.46, 0.78], "Al19": [8.29, 7.27, 4.02], "Al20": [7.85, 9.95, 4.78], "Al21": [5.95, 6.98, 3.01], "Al22": [2.87, 0.37, 9.79], "Al23": [0.23, 5.87, 2.11], "Al24": [1.54, 1.74, 7.71], "Al25": [4.91, 2.13, 0.48], "Al26": [2.73, 7.64, 8.69], "Al27": [7.89, 6.03, 0.9], "Al28": [6.01, 8.45, 6.64], "Al29": [8.56, 1.35, 2.71], "Al30": [9.77, 3.57, 4.16], "Al31": [2.48, 9.98, 6.29], "Al32": [5.62, 10.11, 9.77], "Al33": [0.95, 1.42, 2.79], "Al34": [4.57, 7.96, 0.97], "Al35": [2.71, 10.08, 2.18], "Al36": [9.54, 3.67, 7.27], "Al37": [4.51, 5.61, 7.4], "Al38": [10.14, 9.27, 2.44], "Al39": [4.81, 3.06, 5.75], "Al40": [7.15, 7.49, 9.43], "Al41": [9.93, 0.85, 5.75], "Al42": [10.46, 4.06, 10.46], "Al43": [6.22, 3.58, 8.28], "O44": [9.73, 6.1, 3.99], "O45": [8.01, 3.18, 8.09], "O46": [0.76, 10.31, 5.93], "O47": [9.71, 9.16, 8.56], "O48": [5.12, 10.07, 6.33], "O49": [7.03, 6.0, 4.34], "O50": [5.39, 2.39, 2.24], "O51": [5.5, 8.72, 2.36], "O52": [8.98, 8.91, 3.73], "O53": [2.1, 6.56, 4.51], "O54": [1.24, 0.91, 9.28], "O55": [1.8, 3.81, 10.6], "O56": [6.08, 3.57, 4.6], "O57": [1.96, 5.85, 1.54], "O58": [8.75, 4.0, 5.64], "O59": [3.99, 3.88, 0.65], "O60": [2.33, 10.07, 0.54], "O61": [8.89, 0.64, 4.27], "O62": [9.52, 5.29, 1.0], "O63": [4.83, 7.33, 7.3], "O64": [8.72, 0.54, 9.47], "O65": [9.81, 9.76, 0.74], "O66": [3.24, 9.4, 4.8], "O67": [7.5, 0.5, 1.72], "O68": [6.82, 5.84, 10.0], "O69": [4.52, 6.76, 4.11], "O70": [0.61, 4.18, 2.72], "O71": [6.48, 0.24, 8.48], "O72": [6.27, 4.9, 6.99], "O73": [6.35, -0.06, 4.04], "O74": [3.4, 4.04, 3.31], "O75": [10.36, 2.04, 7.15], "O76": [5.26, 6.37, 12.15], "O77": [8.5, 10.51, 6.46], "O78": [2.94, 0.8, 7.09], "O79": [3.82, 1.87, 9.85], "O80": [7.62, 7.09, 2.31], "O81": [2.41, 2.12, 2.14], "O82": [4.13, 1.72, 4.85], "O83": [1.13, 10.33, 2.92], "O84": [2.72, 6.01, 7.96], "O85": [10.08, 7.45, 6.29], "O86": [6.79, 4.61, 1.56], "O87": [3.88, 4.59, 5.97], "O88": [6.04, 8.53, 10.32], "O89": [5.19, 0.34, 0.63], "O90": [4.09, 0.24, 2.92], "O91": [7.08, 8.35, 5.21], "O92": [0.41, 2.14, 4.32], "O93": [2.04, 8.68, 7.39], "O94": [2.98, 8.29, 2.2], "O95": [10.09, 1.34, 1.84], "O96": [8.33, 3.04, 3.17], "O97": [6.45, 2.78, 9.97], "O98": [4.09, 10.17, 8.88], "O99": [7.21, 8.49, 7.98], "O100": [10.36, 4.52, 8.72], "O101": [8.67, 7.4, 10.3], "O102": [3.35, 7.56, -0.3], "O103": [0.7, 4.76, 6.04], "O104": [5.34, 2.32, 7.24], "O105": [2.33, 3.29, 8.04], "O106": [1.25, 7.65, 9.76], "O107": [4.68, 4.48, 8.83], "O108": [9.48, 2.62, 10.47], "O109": [10.73, 7.66, 2.03], "Ti110": [10.06, 8.43, 10.14]}}, "gap_in_hse06_ev": 5.53, "gap_in_r2scan_ev": 4.41, "levels": [{"charges": "+1/0", "above_valence_edge_in_hse06_ev": 3.93, "below_conduction_edge_in_hse06_ev": 1.59, "above_valence_edge_in_r2scan_ev": 3.38}, {"charges": "0/−1", "above_valence_edge_in_hse06_ev": 5.74, "below_conduction_edge_in_hse06_ev": -0.21, "above_valence_edge_in_r2scan_ev": 4.86, "notes_on_hse06": ["Here it lies above the conduction edge, so charge −1 is at best metastable."]}], "vertical_levels": [{"from_charge": "+1", "to_charge": "0", "above_valence_edge_in_hse06_ev": 5.38, "below_conduction_edge_in_hse06_ev": 0.14}, {"from_charge": "0", "to_charge": "+1", "above_valence_edge_in_hse06_ev": 2.23, "below_conduction_edge_in_hse06_ev": 3.3}, {"from_charge": "−1", "to_charge": "0", "above_valence_edge_in_hse06_ev": 4.37, "below_conduction_edge_in_hse06_ev": 1.16}], "u_by_charge_in_hse06_ev": {"0": 1.81}, "states_in_hse06": [{"charge": "+1", "unpaired_electrons": 0, "lowest_of_the_charges_tried_at_fermi_levels": "below 3.93 eV", "formation_energy_in_r2scan_ev": -1.96, "correction_included_in_hse06_ev": 0.34, "bonds_of_the_added_Ti": "O at 1.80, O at 1.80, O at 1.83, O at 1.84, O at 2.40 Å", "unpaired_electrons_tried_in_either_method": [0], "starts": {"HSE06": 1, "r²SCAN": 7}, "largest_force_ev_per_angstrom": 0.008, "relaxed_positions_of_atoms_that_moved_over_0.15_angstrom": {"Al26": [3.0, 7.66, 8.57], "O63": [4.77, 7.37, 7.45], "O106": [1.38, 7.62, 9.67], "O109": [10.66, 7.7, 1.81]}}, {"charge": "0", "unpaired_electrons": 1, "carriers": "on or beside the defect", "lowest_of_the_charges_tried_at_fermi_levels": "above 3.93 eV", "formation_energy_in_r2scan_ev": 1.41, "bonds_of_the_added_Ti": "O at 1.92, O at 1.92, O at 1.92, O at 1.97, O at 2.40 Å", "atoms_with_most_spin": [{"atom": "Ti110", "spin": 0.9}], "unpaired_electrons_tried_in_either_method": [1], "starts": {"HSE06": 1, "r²SCAN": 8}, "largest_force_ev_per_angstrom": 0.018, "relaxed_positions_of_atoms_that_moved_over_0.15_angstrom": {"Al26": [2.87, 7.61, 8.64], "Al27": [7.95, 5.99, 1.07], "Al40": [6.99, 7.35, 9.36], "O68": [6.41, 5.74, 9.7], "O101": [8.49, 7.09, 10.26], "O106": [1.4, 7.56, 9.72], "O107": [4.56, 4.32, 8.67], "Ti110": [10.02, 8.24, 10.33]}}, {"charge": "−1", "unpaired_electrons": 2, "carriers": "on or beside the defect", "formation_energy_in_r2scan_ev": 6.28, "correction_included_in_hse06_ev": 0.12, "bonds_of_the_added_Ti": "O at 1.99, O at 2.03, O at 2.06, O at 2.11, O at 2.51 Å", "atoms_with_most_spin": [{"atom": "Ti110", "spin": 1.7}], "unpaired_electrons_tried_in_either_method": [0, 2], "starts": {"HSE06": 1, "r²SCAN": 10}, "largest_force_ev_per_angstrom": 0.035, "relaxed_positions_of_atoms_that_moved_over_0.15_angstrom": {"Al21": [6.03, 7.11, 3.1], "Al27": [8.01, 6.01, 1.11], "Al40": [6.91, 7.33, 9.33], "O47": [9.55, 9.06, 8.52], "O65": [9.72, 9.89, 0.95], "O67": [7.44, 0.69, 1.74], "O68": [6.1, 5.81, 9.54], "O72": [6.22, 4.77, 6.9], "O76": [5.41, 6.43, 12.21], "O86": [6.84, 4.63, 1.41], "O95": [10.14, 1.5, 1.84], "O99": [7.09, 8.42, 7.93], "O101": [8.35, 6.92, 10.21], "O104": [5.42, 2.21, 7.15], "O105": [2.19, 3.21, 8.06], "O106": [1.39, 7.49, 9.77], "O107": [4.52, 4.17, 8.58], "Ti110": [9.95, 8.21, 10.41]}}]}